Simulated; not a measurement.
{"formula": "V2MoSe4S2", "space_group": "P3m1", "property": "infrared spectrum", "method": {"name": "r²SCAN+U+rVV10 (U = 2.7 eV on Mo and 1 eV on V), from the harmonic vibrations at Γ and the Born charges, with those charges from Berry phases, and with the electronic permittivity in PBEsol+U (U = 4.38 eV on Mo and 2.4 eV on V)", "program": "dft", "known_error": "In our tests of r²SCAN on 200 measured infrared and Raman lines of 41 crystals, half of the frequencies were within 1.6% and nine in ten within 7%, soft ones worst, but no intensity was compared with a measurement; none of those tests was on a magnet or was in r²SCAN+U+rVV10."}, "notes": ["By symmetry, the optical modes are 8A1 + 8E, seen in both Raman and infrared spectra.", "Only a few kinds of bond are examined in naming a mode's motion, so it may also stretch others.", "The lines are at their harmonic, transverse frequencies, and a negative one is imaginary. Stability away from Γ wasn't calculated. Intensities are areas, averaged over directions and for a mole of the formula as it's written. A relative one has the largest as 100. Brackets give the direction of the field that is absorbed. Only the main shares of the kinetic energy are given.", "The remaining notes are on the crystal's structure and ground state.", "r²SCAN+rVV10 can choose the wrong magnetic order, or give one to a crystal that really has none."], "caution": "Some of these results are doubtful; see the notes after them.", "values": {"infrared_active_lines": 16, "strongest_line_cm-1": 357, "its_intensity_km_per_mol": 45.8, "total_intensity_km_per_mol": 55.2, "highest_polar_longitudinal_frequency_cm-1": 454, "lines": [{"frequency_cm-1": -5, "symmetry": "E (⊥ c)", "relative_intensity": 0, "raman_active": true, "kinetic_energy": "Se 38%, Mo 30%, S 20%"}, {"frequency_cm-1": 22, "symmetry": "E (⊥ c)", "relative_intensity": 0, "raman_active": true, "kinetic_energy": "Se 58%, V 19%"}, {"frequency_cm-1": 38, "symmetry": "A1 (∥ c)", "relative_intensity": 0, "raman_active": true, "kinetic_energy": "Se 59%, V 19%"}, {"frequency_cm-1": 42, "symmetry": "A1 (∥ c)", "relative_intensity": 0, "raman_active": true, "kinetic_energy": "Se 37%, Mo 31%, S 20%"}, {"frequency_cm-1": 130, "symmetry": "E (⊥ c)", "relative_intensity": 0, "raman_active": true, "kinetic_energy": "Se 100%"}, {"frequency_cm-1": 132, "symmetry": "E (⊥ c)", "relative_intensity": 0, "raman_active": true, "kinetic_energy": "Se 100%"}, {"frequency_cm-1": 226, "symmetry": "A1 (∥ c)", "relative_intensity": 0, "raman_active": true, "kinetic_energy": "Se 100%"}, {"frequency_cm-1": 228, "symmetry": "A1 (∥ c)", "relative_intensity": 0, "raman_active": true, "kinetic_energy": "Se 100%"}, {"frequency_cm-1": 269, "symmetry": "E (⊥ c)", "relative_intensity": 0, "raman_active": true, "kinetic_energy": "S 100%", "motion": "stretches Mo–S"}, {"frequency_cm-1": 277, "symmetry": "E (⊥ c)", "relative_intensity": 2, "raman_active": true, "kinetic_energy": "V 76%, Se 24%", "motion": "stretches V–Se"}, {"frequency_cm-1": 278, "symmetry": "E (⊥ c)", "relative_intensity": 2, "raman_active": true, "kinetic_energy": "V 76%, Se 24%", "motion": "stretches V–Se"}, {"frequency_cm-1": 357, "symmetry": "E (⊥ c)", "relative_intensity": 100, "raman_active": true, "kinetic_energy": "S 60%, Mo 40%", "motion": "stretches Mo–S"}, {"frequency_cm-1": 370, "symmetry": "A1 (∥ c)", "relative_intensity": 0, "raman_active": true, "kinetic_energy": "V 75%, Se 25%", "motion": "stretches V–Se"}, {"frequency_cm-1": 371, "symmetry": "A1 (∥ c)", "relative_intensity": 2, "raman_active": true, "kinetic_energy": "V 75%, Se 25%", "motion": "stretches V–Se"}, {"frequency_cm-1": 407, "symmetry": "A1 (∥ c)", "relative_intensity": 0, "raman_active": true, "kinetic_energy": "S 100%", "motion": "stretches Mo–S"}, {"frequency_cm-1": 454, "symmetry": "A1 (∥ c)", "relative_intensity": 14, "raman_active": true, "kinetic_energy": "S 60%, Mo 40%", "motion": "stretches Mo–S"}]}, "structure": {"cell": {"a": 3.269, "c": 19.658}, "sites": [["V", "1a", 0, 0, 0], ["V", "1b", "1/3", "2/3", 0.33], ["Mo", "1a", 0, 0, 0.6508], ["Se", "1a", 0, 0, 0.2486], ["Se", "1a", 0, 0, 0.4112], ["Se", "1b", "1/3", "2/3", 0.0814], ["Se", "1b", "1/3", "2/3", 0.9187], ["S", "1b", "1/3", "2/3", 0.5731], ["S", "1b", "1/3", "2/3", 0.7284]], "relaxed_in": "r²SCAN+rVV10", "starting_structure": "a calculated one from the Alexandria database"}, "ground_state": {"method": "r²SCAN+rVV10", "program": "dft", "energy_above_hull_meV_per_atom": 35, "magnetic_order": "ferrimagnetic", "kind_of_order_is_decided_in_this_method": false}, "notes_on_the_results": {"notes": ["In r²SCAN+rVV10 the gap is under 0.3 eV, so the crystal was relaxed again in r²SCAN+U+rVV10, with a U of 2.7 eV on Mo and 1 eV on V. These results are for that crystal, and the structure that is given is the one from which it began. The new cell is 0.5% larger, and its gap on the k-mesh is 0.50 eV. HSE06 gave no electronic permittivity. The response to a field didn't converge with the k-points of our usual mesh, and no finer one was run. So PBEsol stood in for HSE06, with a U of 4.38 eV on Mo and 2.4 eV on V. In our tests PBEsol+U's value was 8 to 34% above HSE06's in seven magnets, and 81% in one with a narrow gap, so it doesn't compare well with another crystal's in HSE06.", "The Born charges, as means over directions and each element's atoms, are 0.13 for V, −0.80 for Mo, −0.07 for Se and 0.40 for S.", "The lowest vibration at Γ, at 5i cm⁻¹, is too near zero to tell whether the crystal would distort.", "The remaining notes are on the crystal's structure and ground state.", "The magnetic order is undecided, since the lowest states are too close to rank with confidence. Its opposed V moments are equal, as in an antiferromagnet, and it counts as ferrimagnetic only because no symmetry relates their sites.", "The gap depends on the order: in r²SCAN+rVV10 and on the same k-points, another state, with a net moment of 2.0 μB per formula unit, has a gap that is 0.07 eV narrower.", "Calculated moments can open a gap as narrow as this crystal's in one that is really a metal, as r²SCAN's do in TaSe₂, though a real gap may also be wider."]}, "run_times": {"this_property": ["r²SCAN+U+rVV10 single point (9 atoms, 98 k-points, spin-polarised): 18 s on 4 vCPUs (AMD EPYC).", "r²SCAN+U+rVV10 single point (9 atoms, 288 k-points, spin-polarised): 12 s on 16 vCPUs (AMD EPYC).", "r²SCAN+U+rVV10 relaxation, 2 runs (9 atoms, spin-polarised): 15 s (144 k-points, 6 steps) and 15 s (242 k-points, 2 steps) on 16 vCPUs (AMD EPYC).", "r²SCAN+U+rVV10 single point with band energies, 3 runs (9 atoms, 242 k-points, spin-polarised): from 9 s (bands at 11 k-points) to 22 s (bands at 105 k-points) on 16 vCPUs (AMD EPYC), summing to 44 s.", "r²SCAN+U+rVV10 finite-difference Γ-point phonons with their ground state, 2 runs (9 atoms, spin-polarised): 4.2 min (242 k-points) and 12 min (900 k-points) on 16 vCPUs (AMD EPYC).", "r²SCAN+U+rVV10 single point with Berry-phase polarisation (9 atoms, 242 k-points, spin-polarised): 36 s on 4 vCPUs (AMD EPYC).", "r²SCAN+U+rVV10 single point with Berry-phase polarisation, 18 runs (9 atoms, 242 k-points, spin-polarised): 16 to 30 s each on 16 vCPUs (AMD EPYC), summing to 6.7 min.", "HSE06 single point (9 atoms, 98 k-points, spin-polarised): 66 s on 16 vCPUs (AMD EPYC).", "HSE06 DFPT permittivity and Born charges with their ground state (9 atoms, 98 k-points, spin-polarised): 25 min on 32 vCPUs (AMD EPYC).", "PBEsol+U single point, 6 runs (9 atoms, spin-polarised): from 7 s (36 k-points, light settings) to 18 s (242 k-points) on 4 vCPUs (AMD EPYC), summing to 75 s.", "PBEsol+U search for the lowest filling of the orbitals (9 atoms, 25 k-points, spin-polarised, light settings): 36 s on 4 vCPUs (AMD EPYC).", "PBEsol+U single point with band energies (9 atoms, 242 k-points, bands at 105 k-points, spin-polarised): 15 s on 16 vCPUs (AMD EPYC).", "PBEsol+U single point with band energies (9 atoms, 242 k-points, bands at 13 k-points, spin-polarised): 22 s on 4 vCPUs (AMD EPYC).", "PBEsol+U DFPT permittivity and Born charges with their ground state (9 atoms, 242 k-points, 392-point k-mesh for the field's response in a reduced basis, 2,704-point k-mesh for the sum of the electric susceptibility, spin-polarised): 5.9 min on 16 vCPUs (AMD EPYC).", "Together these used 22 vCPU-hours."]}}